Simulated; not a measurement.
{"formula": "SnMoF6", "space_group": "P-1", "property": "a calculation that gave no result", "of": {"calculation": "magnetocrystalline anisotropy", "settings": {"functional": "r2SCAN", "self-consistent": false}}, "method": {"name": "magnetocrystalline anisotropy, for the crystal as relaxed in r²SCAN+U (U = 2.7 eV on Mo)", "program": "dft"}, "notes": ["The remaining notes are on the crystal's structure and ground state.", "The gap in r²SCAN+U may be too narrow, but a U on Mo or W can also open a gap in a crystal that is really a metal.", "r²SCAN+U can choose the wrong magnetic order, or give one to a crystal that really has none."], "caution": "The crystal's structure or ground state is in some doubt; see the notes after the results.", "structure": {"cell": {"a": 5.117, "b": 5.573, "c": 5.924, "alpha": 91.44, "beta": 66.5, "gamma": 61.54}, "sites": [["Sn", "1a", 0, 0, 0], ["Mo", "1g", 0, 0.5, 0.5], ["F", "2i", 0.1708, 0.5681, 0.719], ["F", "2i", 0.1432, 0.7147, 0.2824], ["F", "2i", 0.4405, 0.1405, 0.2678]], "relaxed_in": "r²SCAN+U (U = 2.7 eV on Mo)", "starting_structure": "a calculated one from the Open Quantum Materials Database"}, "ground_state": {"method": "r²SCAN+U", "program": "dft", "energy_above_hull_meV_per_atom": 137, "magnetic_order": "antiferromagnetic", "kind_of_order_is_decided_in_this_method": false}, "notes_on_the_results": {"notes": ["The anisotropy is not settled, since second variation couldn't be solved, and self-consistent runs alone aren't made for an order of so low a symmetry. The finest k-mesh has 72 points, with a smearing of 0.05 eV.", "The remaining notes are on the crystal's structure and ground state.", "The magnetic order is undecided, since the lowest states are too close to rank with confidence.", "The gap depends on the order: in r²SCAN+U and on the same k-points, another state, with a net moment of 2.0 μB per formula unit, has a gap that is 0.28 eV narrower."]}, "run_times": {"this_calculation": ["r²SCAN single point with force-theorem magnetic anisotropy, stopped by an error (16 atoms, 40 k-points, spin-polarised): 29 s on 16 vCPUs (Intel Xeon).", "r²SCAN single point, 2 runs (16 atoms, spin-polarised): 11 s (40 k-points) and 22 s (72 k-points) on 16 vCPUs (Intel Xeon).", "pymatgen, Ewald sums of magnetic dipoles: 1 s on 4 vCPUs (Intel Xeon).", "Together these used 17 vCPU-minutes."]}}